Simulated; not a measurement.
{"formula": "K2CuF4", "space_group": "Cmce", "property": "band gap and magnetic moments under pressure", "method": {"name": "r²SCAN, from cells of slightly less and more volume with the shape and atoms relaxed, at 0 K", "program": "dft", "known_error": "In our tests of r²SCAN on nine mostly stiff crystals without moments, the gap's dE/d ln V was on average 1.0 eV from the measured one and its dE/dP 7 meV per GPa, though a soft crystal's error per GPa can be many times that, and those tests say nothing of a magnet's slopes."}, "notes": ["The remaining notes are on the crystal's structure and ground state.", "r²SCAN can choose the wrong magnetic order, or give one to a crystal that really has none."], "caution": "The crystal's structure or ground state is in some doubt; see the notes after the results.", "structure": {"cell": {"a": 12.695, "b": 5.835, "c": 5.835}, "sites": [["K", "8d", 0.3584, 0, 0], ["Cu", "4a", 0, 0, 0], ["F", "8d", 0.1531, 0, 0], ["F", "8f", 0, 0.2304, 0.2304]], "relaxed_in": "r²SCAN", "starting_structure": "a measured one from the Crystallography Open Database"}, "values": {"gap_slope_with_pressure_meV_per_GPa": -86.4, "gap_slope_with_log_volume_eV": 3.63, "least_direct_gap_slope_with_log_volume_eV": 3.7, "log_moment_slope_with_log_volume": 0.1, "hydrostatic_bulk_modulus_GPa": 42.0}, "measured": ["Measured on K2CuF4 (tetragonal): bulk modulus 37.63 GPa (298 K, adiabatic, Hill average of measured single-crystal constants, Brillouin scattering).", "Measured on K2CuF4 (tetragonal): bulk modulus 37.63 GPa (298 K, adiabatic, Hill average of single-crystal constants, Brillouin scattering)."], "ground_state": {"method": "r²SCAN", "program": "dft", "energy_above_hull_meV_per_atom": 0, "band_gap_eV": 1.41, "magnetic_order": "ferromagnetic", "kind_of_order_is_decided_in_this_method": false}, "notes_on_the_results": {"notes": ["With 2% less and more volume (steps of 0.02 in ln V), and the shape and atoms relaxed, in the same magnetic order, the pressure changes by +0.89 and −0.79 GPa, which is a bulk modulus of 42.0 GPa. Each 1% of volume changes a by 0.19%, b by 0.41% and c by 0.41%.", "The r²SCAN gap changes by −72 meV when squeezed and by +73 meV when stretched, so dE/d ln V is 3.63 eV and dE/dP is −86.4 meV per GPa.", "The least direct gap changes by −74 meV when squeezed and by +74 meV when stretched, so its dE/d ln V is 3.70 eV and its dE/dP is −88.2 meV per GPa.", "The integral of the spin density's size, which is 0.15 μB per atom, changes by −0.19% when squeezed and by +0.19% when stretched, so d ln m/d ln V is 0.10. The net moment doesn't change.", "The remaining notes are on the crystal's structure and ground state.", "The magnetic order is undecided, since the lowest states are too close to rank with confidence.", "Without a U, the gap in r²SCAN of a compound with moments on an open d shell can be several times too narrow."]}, "run_times": {"this_property": ["r²SCAN relaxation in a fixed cell, 6 runs (14 atoms, 200 k-points, spin-polarised): from 16 s (2 steps) to 33 s (4 steps) on 16 vCPUs (AMD EPYC), summing to 2.2 min.", "r²SCAN single point with band energies, 3 runs (14 atoms, 200 k-points, bands at 39 k-points, spin-polarised): 13 to 15 s each on 16 vCPUs (AMD EPYC), summing to 42 s.", "Together these used 46 vCPU-minutes."]}}